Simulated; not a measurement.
{"formula": "TiS3", "space_group": "P2_1/m", "property": "relaxed structure and ground state", "method": {"name": "PBE", "program": "dft", "in_general": "The crystal is relaxed with density functional theory in a plane-wave PAW code, using PBE, a GGA functional, with spin. DFT starts from a learned potential's guess (PET-MAD or PET-OMat) where that lies near the starting structure, and from the starting structure too where the guess goes far. A few collinear magnetic orders are tried wherever a moment survives, and the relaxation keeps the starting symmetry unless such an order lowers it. All this is at 0 K, for perfectly ordered crystals, without zero-point energy, spin–orbit coupling, a Hubbard U or long-range dispersion forces."}, "structure": {"cell": {"a": 5.032, "b": 3.418, "c": 9.711, "beta": 94.58}, "sites": [["Ti", "2e", 0.2287, 0.25, 0.3617], ["S", "2e", -0.0011, 0.25, 0.7938], ["S", "2e", 0.5911, 0.25, 0.7934], ["S", "2e", 0.743, 0.25, 0.4546]], "relaxed_in": "PBE", "starting_structure": "a measured one from the Crystallography Open Database", "before_relaxation": {"space_group": "P2_1/m", "cell": {"a": 4.948, "b": 3.379, "c": 8.748, "beta": 97.62}, "sites": [["Ti", "2e", 0.2128, 0.25, 0.349], ["S", "2e", 0.0386, 0.25, 0.8236], ["S", "2e", 0.6117, 0.25, 0.827], ["S", "2e", 0.7399, 0.25, 0.4486]]}}, "values": {"volume_Å3_per_atom": 20.81, "density_g_per_cm3": 2.87, "formation_energy_eV_per_atom": -0.985, "band_gap_eV": 0.24, "least_direct_gap_eV": 0.26, "magnetic_order": "none"}, "measured": ["Measured at 293 K: a = 4.948 Å, b = 3.379 Å, c = 8.748 Å and β = 97.62° (Lipatov et al., Nanoscale, 2015; COD 1520546). The relaxed volume is 14.8% larger. In the measured cell, the relaxed fractional coordinates put every atom within 0.31 Å of its measured place."], "notes_on_the_results": {"notes": ["Relaxed TiS₃: space group P2_1/m, 8 atoms in the primitive cell, 20.81 Å³ per atom, 2.87 g/cm³", "Neighbours: Ti has 8 S (2 at 2.47, 4 at 2.50 and 2 at 2.67 Å). S1 has 1 S at 2.05 Å and 2 Ti at 2.50 Å. S2 has 1 S at 2.05 Å and 2 Ti at 2.50 Å. S3 has 4 Ti (2 at 2.47 and 2 at 2.67 Å). The shortest Ti–Ti distance is 3.42 Å.", "The strongest bonds, judged by their lengths, form layers, and the shortest contact between those is S–S at 4.35 Å.", "Formation energy: −0.985 eV per atom, from hcp Ti (space group P6_3/mmc) and orthorhombic S₈ (space group Fddd).", "Magnetism: no moments. No lower state came from starting with parallel or opposed spins.", "Band gap (PBE): 0.24 eV, indirect, from Γ to the zone-boundary point k = (0, 0, 0.5). The least direct gap is 0.26 eV, at the zone-boundary point k = (0, 0, 0.5). Here k is in the reciprocal axes of the conventional cell."]}, "run_times": {"this_calculation": ["PBE single point, 5 runs (8 atoms): from 3 s (80 k-points, light settings) to 5 s (80 k-points, spin-polarised, light settings) on 4 vCPUs (AMD EPYC), summing to 22 s.", "PBE relaxation, 2 runs (8 atoms): 5 s (120 k-points, 3 steps) and 12 s (126 k-points, 9 steps) on 4 vCPUs (AMD EPYC).", "PBE relaxation (8 atoms, 240 k-points, 3 steps): 6 s on 16 vCPUs (AMD EPYC).", "PBE single point with band energies, 2 runs (8 atoms, 140 k-points): 3 s (bands at 10 k-points) and 7 s (bands at 227 k-points) on 4 vCPUs (AMD EPYC).", "Together these used 4.9 vCPU-minutes."]}}